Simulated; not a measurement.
{"material": "monolayer MoSi₂N₄ on As(01-12)", "family": "contacts to monolayer semiconductors", "design": {"channel": "MoSi2N4", "contact": "As", "face": "(01-12)"}, "system": "monolayer MoSi₂N₄ on As(01-12)", "channel": "MoSi₂N₄", "contact": "As", "contact_structure": "arsenic type", "contact_face": "(01-12)", "method": "One unstrained sheet on a slab of the contact, relaxed in r²SCAN+rVV10 by our DFT code, with 0.1 eV of Gaussian smearing, from a structure that the learned potential PET-MAD had chosen and relaxed. The free sheet's HSE06 band edges, with spin–orbit shifts from r²SCAN in VASP, are placed by the electrostatic potential at the sheet's innermost atoms. The values are the cells' weighted mean.", "check_against_measurements": {"summary": "Against published spectra of 18 monolayers on clean conductors (such as those of Bruix et al.), hole barriers were 0.20 eV off (root mean square, and 0.64 at worst), and the change from one channel to another 0.13 eV off, while three monolayer transistors' electron barriers (Xing et al. and Liu et al.) were 0.16 to 0.63 eV under the calculated ones. The change from one contact to another is much less sure: in those spectra it was 0.23 eV off, no better than predicting no change (0.20), and in devices, mostly of thicker flakes that were calculated as one sheet, it was 0.34 eV off against 0.42, a gain that rests on one laboratory's series, with only 5 of 14 large calculated changes measured at half their size or more. One more measured contact gave no result, as its relaxation didn't settle. A later comparison, with one spectrum each of MoSSe, WSSe, PtTe₂, phosphorene, arsenene and PbI₂ (such as that of Sakano et al.), was worse: their hole barriers were 0.38 eV off (0.73 for phosphorene), and a change of channel 0.41 eV, against 0.73 for predicting none. Beyond those, only the dichalcogenides of Mo and W, PtSe₂, InSe and GaSe were compared. The other properties, the metallic compounds and most of the other contacts weren't.", "properties": {"electron barrier": {"bar": "missed, with an error of 0.23 eV in a change of contact in spectra, against 0.20 for predicting no change, though it met the bar in devices and, over all the spectra, for a change of channel", "least_change_taken_as_resolved": "0.45 eV"}, "hole barrier": {"bar": "missed, with an error of 0.23 eV in a change of contact in spectra, against 0.20 for predicting no change, though it met the bar in devices and, over all the spectra, for a change of channel", "least_change_taken_as_resolved": "0.45 eV"}}, "failed": {"a barrier's change between two contacts, against spectra": "an error in a change of 0.23 eV, against a bar of 0.40 and 0.20 for predicting no change, though it beat that against devices"}}, "limits": "This is an ideal, clean and static contact to an undoped sheet, unlike a metal that is evaporated straight onto one. The free sheet's edges are moved rigidly, which leaves out the contact's screening of the gap and the mixing of their states. Barriers read from transistors can be far lower. Only pure Fe, Co and Ni have spin, and no charge density wave is looked for, though a contact's free top layer can relax into one. The sheet can shift one thin slab's work function by up to about 0.3 eV.", "definitions": "The electron barrier is the sheet's conduction edge less the Fermi level, and the hole barrier the Fermi level less its valence edge. The spacing is between the two facing planes of atoms. The work of separation parts the two without letting either relax.", "free_sheet": {"structure": "MoSi₂N₄ type (α₁)", "lattice_A": [2.889, 2.889], "ionisation_energy_eV": 5.873, "electron_affinity_eV": 3.496}, "values": {"electron_barrier_eV": 0.766, "hole_barrier_eV": 1.611, "work_function_of_slab_underside_eV": 4.443, "vacuum_level_change_on_adding_sheet_eV": -0.181, "rigid_work_of_separation_J_per_m2": 0.32, "spacing_between_outer_planes_A": 3.377}, "cells": [{"contact_thickness": "8 planes", "contact_strains": [0.033, -0.0015], "area_A2": 65.07, "weight": 0.5, "values": {"electron_barrier_eV": 0.661, "hole_barrier_eV": 1.716, "work_function_of_slab_underside_eV": 4.192, "vacuum_level_change_on_adding_sheet_eV": -0.035, "rigid_work_of_separation_J_per_m2": 0.323, "spacing_between_outer_planes_A": 3.347}, "largest_force_eV_per_A": 0.007, "structure_from_learned_potential": {"cell_A": [[8.668, 0.0, 0.0], [-4.334, 7.507, 0.0], [0.0, 0.0, 32.617]], "symbols": ["Mo", "N", "Si", "N", "N", "Si", "N", "Mo", "N", "Si", "N", "N", "Si", "N", "Mo", "N", "Si", "N", "N", "Si", "N", "Mo", "N", "Si", "N", "N", "Si", "N", "Mo", "N", "Si", "N", "N", "Si", "N", "Mo", "N", "Si", "N", "N", "Si", "N", "Mo", "N", "Si", "N", "N", "Si", "N", "Mo", "N", "Si", "N", "N", "Si", "N", "Mo", "N", "Si", "N", "N", "Si", "N", "As", "As", "As", "As", "As", "As", "As", "As", "As", "As", "As", "As", "As", "As", "As", "As", "As", "As", "As", "As", "As", "As", "As", "As", "As", "As", "As", "As", "As", "As", "As", "As"], "positions_A": [[5.203, 3.83, 22.116], [5.201, 5.5, 23.377], [5.201, 5.5, 25.112], [6.646, 4.666, 25.616], [5.202, 5.5, 20.855], [5.203, 5.5, 19.123], [6.647, 4.666, 18.619], [3.757, 6.332, 22.117], [3.756, 8.002, 23.377], [3.756, 8.002, 25.112], [5.202, 7.168, 25.617], [3.756, 8.002, 20.857], [3.76, 8.0, 19.127], [5.207, 7.17, 18.627], [2.313, 8.836, 22.116], [2.312, 10.504, 23.376], [2.312, 10.504, 25.111], [3.757, 9.671, 25.617], [2.312, 10.504, 20.852], [2.315, 10.502, 19.118], [3.759, 9.666, 18.622], [8.091, 3.83, 22.116], [8.09, 5.5, 23.377], [8.09, 5.5, 25.112], [9.536, 4.666, 25.617], [8.089, 5.5, 20.856], [8.092, 5.5, 19.125], [9.534, 4.664, 18.625], [6.647, 6.333, 22.117], [6.646, 8.002, 23.377], [6.646, 8.002, 25.112], [8.091, 7.168, 25.617], [6.648, 8.003, 20.856], [6.652, 8.002, 19.126], [8.096, 7.167, 18.622], [5.202, 8.835, 22.117], [5.201, 10.504, 23.377], [5.201, 10.504, 25.112], [6.646, 9.671, 25.617], [5.202, 10.503, 20.854], [5.203, 10.501, 19.122], [6.65, 9.67, 18.62], [10.981, 3.83, 22.117], [10.979, 5.5, 23.377], [10.98, 5.5, 25.112], [12.425, 4.666, 25.617], [10.979, 5.5, 20.857], [10.981, 5.497, 19.126], [12.426, 4.667, 18.625], [9.536, 6.333, 22.116], [9.535, 8.002, 23.377], [9.535, 8.002, 25.112], [10.98, 7.168, 25.617], [9.537, 8.004, 20.852], [9.539, 8.002, 19.12], [10.984, 7.164, 18.622], [8.092, 8.835, 22.117], [8.091, 10.504, 23.377], [8.091, 10.504, 25.112], [9.536, 9.671, 25.616], [8.091, 10.504, 20.854], [8.095, 10.504, 19.123], [9.537, 9.67, 18.615], [0.188, -0.332, 15.219], [-1.969, 3.416, 15.216], [3.443, 1.539, 15.215], [1.286, 5.305, 15.214], [1.002, 2.028, 15.2], [-1.163, 5.774, 15.201], [4.253, 3.897, 15.203], [6.412, 0.16, 15.199], [6.173, 0.568, 12.784], [4.006, 4.321, 12.784], [0.756, 2.445, 12.784], [-1.411, 6.198, 12.784], [-1.723, 2.984, 12.789], [-3.89, 6.737, 12.789], [1.528, 4.86, 12.789], [3.695, 1.107, 12.789], [3.678, 1.136, 9.483], [1.511, 4.889, 9.483], [-1.739, 3.013, 9.483], [-3.906, 6.766, 9.483], [4.45, 3.552, 9.436], [2.283, 7.305, 9.436], [-0.967, 5.428, 9.436], [1.2, 1.675, 9.436], [1.183, 1.704, 7.032], [-0.984, 5.457, 7.032], [4.434, 3.581, 7.032], [2.267, 7.334, 7.032], [1.955, 4.12, 7.0], [4.122, 0.366, 7.0], [-3.462, 5.996, 7.0], [-1.295, 2.243, 7.0]]}, "structure_after_dft": {"cell_A": [[8.668, 0.0, 0.0], [-4.334, 7.507, 0.0], [0.0, 0.0, 32.617]], "symbols": ["Mo", "N", "Si", "N", "N", "Si", "N", "Mo", "N", "Si", "N", "N", "Si", "N", "Mo", "N", "Si", "N", "N", "Si", "N", "Mo", "N", "Si", "N", "N", "Si", "N", "Mo", "N", "Si", "N", "N", "Si", "N", "Mo", "N", "Si", "N", "N", "Si", "N", "Mo", "N", "Si", "N", "N", "Si", "N", "Mo", "N", "Si", "N", "N", "Si", "N", "Mo", "N", "Si", "N", "N", "Si", "N", "As", "As", "As", "As", "As", "As", "As", "As", "As", "As", "As", "As", "As", "As", "As", "As", "As", "As", "As", "As", "As", "As", "As", "As", "As", "As", "As", "As", "As", "As", "As", "As"], "positions_A": [[5.196, 3.822, 22.086], [5.196, 5.49, 23.331], [5.196, 5.491, 25.066], [6.64, 4.656, 25.562], [5.196, 5.491, 20.843], [5.195, 5.492, 19.109], [6.639, 4.659, 18.613], [3.751, 6.324, 22.087], [3.751, 7.993, 23.331], [3.751, 7.993, 25.065], [5.196, 7.159, 25.562], [3.75, 7.992, 20.843], [3.752, 7.992, 19.111], [5.198, 7.161, 18.621], [2.306, 8.827, 22.086], [2.306, 10.495, 23.33], [2.306, 10.495, 25.065], [3.751, 9.661, 25.562], [2.306, 10.495, 20.838], [2.306, 10.494, 19.102], [3.751, 9.658, 18.612], [8.085, 3.822, 22.086], [8.085, 5.49, 23.331], [8.085, 5.491, 25.065], [9.53, 4.656, 25.562], [8.084, 5.491, 20.844], [8.084, 5.492, 19.111], [9.526, 4.655, 18.62], [6.64, 6.325, 22.087], [6.641, 7.993, 23.331], [6.64, 7.993, 25.066], [8.085, 7.159, 25.562], [6.642, 7.994, 20.843], [6.643, 7.993, 19.109], [8.086, 7.158, 18.613], [5.196, 8.827, 22.087], [5.195, 10.495, 23.331], [5.196, 10.495, 25.065], [6.64, 9.661, 25.562], [5.195, 10.494, 20.842], [5.194, 10.494, 19.107], [6.64, 9.662, 18.613], [10.974, 3.822, 22.086], [10.974, 5.49, 23.331], [10.974, 5.49, 25.066], [12.419, 4.656, 25.562], [10.974, 5.491, 20.842], [10.973, 5.489, 19.108], [12.418, 4.657, 18.615], [9.53, 6.325, 22.086], [9.53, 7.993, 23.33], [9.53, 7.993, 25.065], [10.974, 7.159, 25.562], [9.53, 7.993, 20.84], [9.53, 7.994, 19.104], [10.976, 7.157, 18.613], [8.086, 8.827, 22.086], [8.085, 10.495, 23.331], [8.085, 10.495, 25.065], [9.53, 9.661, 25.561], [8.085, 10.495, 20.842], [8.085, 10.496, 19.108], [9.528, 9.662, 18.609], [0.187, -0.335, 15.265], [-1.972, 3.417, 15.27], [3.444, 1.539, 15.269], [1.281, 5.302, 15.265], [1.0, 2.024, 15.17], [-1.169, 5.775, 15.171], [4.25, 3.898, 15.169], [6.411, 0.156, 15.165], [6.173, 0.568, 12.749], [4.006, 4.321, 12.749], [0.756, 2.445, 12.749], [-1.411, 6.198, 12.749], [-1.723, 2.984, 12.828], [-3.89, 6.737, 12.828], [1.528, 4.86, 12.828], [3.695, 1.107, 12.828], [3.678, 1.136, 9.651], [1.511, 4.889, 9.651], [-1.739, 3.013, 9.651], [-3.906, 6.766, 9.651], [4.45, 3.552, 9.513], [2.283, 7.305, 9.513], [-0.967, 5.428, 9.513], [1.2, 1.675, 9.513], [1.183, 1.704, 7.098], [-0.984, 5.457, 7.098], [4.434, 3.581, 7.098], [2.267, 7.334, 7.098], [1.955, 4.12, 7.161], [4.122, 0.366, 7.161], [-3.462, 5.996, 7.161], [-1.295, 2.243, 7.161]]}}, {"contact_thickness": "10 planes", "contact_strains": [0.033, -0.0015], "area_A2": 65.07, "weight": 0.5, "values": {"electron_barrier_eV": 0.87, "hole_barrier_eV": 1.507, "work_function_of_slab_underside_eV": 4.695, "vacuum_level_change_on_adding_sheet_eV": -0.327, "rigid_work_of_separation_J_per_m2": 0.317, "spacing_between_outer_planes_A": 3.407}, "largest_force_eV_per_A": 0.022, "structure_from_learned_potential": {"cell_A": [[8.668, 0.0, 0.0], [-4.334, 7.507, 0.0], [0.0, 0.0, 35.5]], "symbols": ["Mo", "N", "Si", "N", "N", "Si", "N", "Mo", "N", "Si", "N", "N", "Si", "N", "Mo", "N", "Si", "N", "N", "Si", "N", "Mo", "N", "Si", "N", "N", "Si", "N", "Mo", "N", "Si", "N", "N", "Si", "N", "Mo", "N", "Si", "N", "N", "Si", "N", "Mo", "N", "Si", "N", "N", "Si", "N", "Mo", "N", "Si", "N", "N", "Si", "N", "Mo", "N", "Si", "N", "N", "Si", "N", "As", "As", "As", "As", "As", "As", "As", "As", "As", "As", "As", "As", "As", "As", "As", "As", "As", "As", "As", "As", "As", "As", "As", "As", "As", "As", "As", "As", "As", "As", "As", "As", "As", "As", "As", "As", "As", "As", "As", "As"], "positions_A": [[7.318, 0.205, 24.999], [7.316, 1.874, 26.26], [7.316, 1.874, 27.995], [8.762, 1.04, 28.5], [7.317, 1.875, 23.739], [7.318, 1.876, 22.007], [8.762, 1.042, 21.506], [5.872, 2.707, 25.001], [5.871, 4.376, 26.26], [5.872, 4.376, 27.995], [7.317, 3.542, 28.5], [5.872, 4.376, 23.74], [5.875, 4.376, 22.009], [7.322, 3.544, 21.511], [4.428, 5.21, 24.999], [4.427, 6.879, 26.26], [4.427, 6.878, 27.994], [5.872, 6.044, 28.5], [4.427, 6.879, 23.735], [4.43, 6.877, 21.999], [5.875, 6.041, 21.506], [10.206, 0.205, 24.999], [10.205, 1.874, 26.26], [10.206, 1.873, 27.995], [11.651, 1.04, 28.5], [10.205, 1.875, 23.74], [10.207, 1.875, 22.008], [11.65, 1.038, 21.51], [8.762, 2.708, 25.001], [8.761, 4.377, 26.261], [8.761, 4.376, 27.995], [10.206, 3.542, 28.5], [8.763, 4.378, 23.74], [8.767, 4.377, 22.009], [10.21, 3.542, 21.506], [7.318, 5.209, 25.001], [7.316, 6.878, 26.26], [7.316, 6.878, 27.995], [8.762, 6.044, 28.5], [7.317, 6.878, 23.739], [7.318, 6.876, 22.007], [8.765, 6.045, 21.507], [13.096, 0.205, 25.0], [13.094, 1.874, 26.26], [13.095, 1.873, 27.995], [14.54, 1.04, 28.5], [13.094, 1.874, 23.739], [13.096, 1.872, 22.007], [14.542, 1.042, 21.508], [11.651, 2.708, 25.0], [11.65, 4.377, 26.26], [11.651, 4.376, 27.995], [13.095, 3.542, 28.5], [11.652, 4.378, 23.736], [11.654, 4.377, 22.001], [13.099, 3.54, 21.506], [10.208, 5.21, 25.0], [10.206, 6.879, 26.26], [10.206, 6.878, 27.995], [11.651, 6.044, 28.5], [10.207, 6.879, 23.738], [10.21, 6.88, 22.005], [11.652, 6.045, 21.5], [0.18, -0.307, 18.074], [-1.999, 3.457, 18.076], [3.434, 1.588, 18.069], [1.26, 5.321, 18.074], [0.997, 2.034, 18.021], [-1.172, 5.794, 18.019], [4.237, 3.93, 18.018], [6.414, 0.151, 18.021], [6.173, 0.568, 15.56], [4.006, 4.321, 15.56], [0.756, 2.445, 15.56], [-1.411, 6.198, 15.56], [-1.723, 2.984, 15.563], [-3.89, 6.737, 15.563], [1.528, 4.86, 15.563], [3.695, 1.107, 15.563], [3.678, 1.136, 12.58], [1.511, 4.889, 12.58], [-1.739, 3.013, 12.58], [-3.906, 6.766, 12.58], [4.45, 3.552, 12.442], [2.283, 7.305, 12.442], [-0.967, 5.428, 12.442], [1.2, 1.675, 12.442], [1.183, 1.704, 9.809], [-0.984, 5.457, 9.809], [4.434, 3.581, 9.809], [2.267, 7.334, 9.809], [1.955, 4.12, 9.748], [4.122, 0.366, 9.748], [-3.462, 5.996, 9.748], [-1.295, 2.243, 9.748], [7.356, 2.272, 7.198], [5.189, 6.026, 7.198], [1.939, 4.149, 7.198], [4.106, 0.396, 7.198], [-0.54, 4.688, 7.0], [1.627, 0.934, 7.0], [2.711, 6.564, 7.0], [4.878, 2.811, 7.0]]}, "structure_after_dft": {"cell_A": [[8.668, 0.0, 0.0], [-4.334, 7.507, 0.0], [0.0, 0.0, 35.5]], "symbols": ["Mo", "N", "Si", "N", "N", "Si", "N", "Mo", "N", "Si", "N", "N", "Si", "N", "Mo", "N", "Si", "N", "N", "Si", "N", "Mo", "N", "Si", "N", "N", "Si", "N", "Mo", "N", "Si", "N", "N", "Si", "N", "Mo", "N", "Si", "N", "N", "Si", "N", "Mo", "N", "Si", "N", "N", "Si", "N", "Mo", "N", "Si", "N", "N", "Si", "N", "Mo", "N", "Si", "N", "N", "Si", "N", "As", "As", "As", "As", "As", "As", "As", "As", "As", "As", "As", "As", "As", "As", "As", "As", "As", "As", "As", "As", "As", "As", "As", "As", "As", "As", "As", "As", "As", "As", "As", "As", "As", "As", "As", "As", "As", "As", "As", "As"], "positions_A": [[7.314, 0.201, 24.945], [7.313, 1.869, 26.19], [7.314, 1.869, 27.924], [8.758, 1.035, 28.42], [7.313, 1.869, 23.702], [7.313, 1.87, 21.968], [8.757, 1.036, 21.473], [5.869, 2.703, 24.946], [5.869, 4.371, 26.19], [5.869, 4.371, 27.924], [7.314, 3.537, 28.42], [5.869, 4.371, 23.703], [5.869, 4.371, 21.97], [7.315, 3.539, 21.479], [4.424, 5.206, 24.945], [4.424, 6.874, 26.189], [4.424, 6.874, 27.924], [5.869, 6.04, 28.42], [4.424, 6.874, 23.699], [4.424, 6.873, 21.963], [5.869, 6.037, 21.472], [10.202, 0.201, 24.945], [10.203, 1.869, 26.19], [10.203, 1.869, 27.924], [11.648, 1.035, 28.42], [10.202, 1.869, 23.703], [10.201, 1.87, 21.97], [11.644, 1.034, 21.478], [8.758, 2.703, 24.946], [8.758, 4.372, 26.19], [8.758, 4.371, 27.924], [10.203, 3.537, 28.42], [8.759, 4.372, 23.702], [8.76, 4.372, 21.968], [10.204, 3.536, 21.473], [7.314, 5.205, 24.946], [7.313, 6.874, 26.19], [7.314, 6.874, 27.924], [8.758, 6.04, 28.42], [7.313, 6.872, 23.702], [7.312, 6.872, 21.967], [8.758, 6.04, 21.473], [13.092, 0.201, 24.946], [13.092, 1.869, 26.19], [13.092, 1.869, 27.924], [14.537, 1.035, 28.42], [13.092, 1.869, 23.702], [13.091, 1.868, 21.968], [14.536, 1.036, 21.474], [11.647, 2.703, 24.946], [11.648, 4.372, 26.19], [11.648, 4.371, 27.924], [13.092, 3.537, 28.42], [11.648, 4.372, 23.7], [11.647, 4.372, 21.965], [13.093, 3.536, 21.474], [10.203, 5.206, 24.946], [10.203, 6.874, 26.19], [10.203, 6.874, 27.924], [11.648, 6.04, 28.42], [10.203, 6.873, 23.701], [10.203, 6.874, 21.967], [11.647, 6.04, 21.47], [0.177, -0.307, 18.071], [-1.994, 3.447, 18.063], [3.43, 1.575, 18.064], [1.261, 5.322, 18.069], [0.993, 2.032, 18.001], [-1.173, 5.787, 18.001], [4.24, 3.917, 17.996], [6.412, 0.155, 18.0], [6.173, 0.568, 15.538], [4.006, 4.321, 15.538], [0.756, 2.445, 15.538], [-1.411, 6.198, 15.538], [-1.723, 2.984, 15.54], [-3.89, 6.737, 15.54], [1.528, 4.86, 15.54], [3.695, 1.107, 15.54], [3.678, 1.136, 12.745], [1.511, 4.889, 12.745], [-1.739, 3.013, 12.745], [-3.906, 6.766, 12.745], [4.45, 3.552, 12.556], [2.283, 7.305, 12.556], [-0.967, 5.428, 12.556], [1.2, 1.675, 12.556], [1.183, 1.704, 9.891], [-0.984, 5.457, 9.891], [4.434, 3.581, 9.891], [2.267, 7.334, 9.891], [1.955, 4.12, 9.848], [4.122, 0.366, 9.848], [-3.462, 5.996, 9.848], [-1.295, 2.243, 9.848], [7.356, 2.272, 7.375], [5.189, 6.026, 7.375], [1.939, 4.149, 7.375], [4.106, 0.396, 7.375], [-0.54, 4.688, 7.235], [1.627, 0.934, 7.235], [2.711, 6.564, 7.235], [4.878, 2.811, 7.235]]}}], "run_times": ["starting structure from the learned potential PET-MAD, 2 runs (95 to 103 atoms): 80 to 91 s each on 16 vCPUs (AMD EPYC).", "r²SCAN+rVV10 relaxation in our DFT code (95 atoms): 987 s on 16 vCPUs (Intel Xeon).", "r²SCAN+rVV10 single point in our DFT code, 2 runs (95 to 103 atoms): 137 to 188 s each on 60 vCPUs (Intel Xeon).", "r²SCAN+rVV10 single points on the whole and its two parts in our DFT code (95 atoms): 249 s on 16 vCPUs (AMD EPYC).", "r²SCAN+rVV10 relaxation in our DFT code (103 atoms): 514 s on 60 vCPUs (AMD EPYC).", "r²SCAN+rVV10 single points on the whole and its two parts in our DFT code (103 atoms): 199 s on 60 vCPUs (Intel Xeon)."]}